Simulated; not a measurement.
{"formula": "CdS", "space_group": "Pmmn", "property": "spin–orbit splittings at the band edges", "method": {"name": "r²SCAN with spin–orbit coupling", "program": "dft", "known_error": "In our tests on 11 semiconductors with no atom heavier than tellurium, r²SCAN's split-off energies were typically 5% under the measured ones (in Carrier and Wei, arXiv:cond-mat/0403409), while its gaps are usually too narrow, and its spin splittings have had only one test against measurement (Sakano et al., arXiv:1205.3005)."}, "notes": ["The bands, and so the gap, were made self-consistent with spin–orbit coupling, with no atom moved.", "The crystal has an inversion, which with time reversal keeps every level twofold, so no band's spins are split.", "The remaining notes are on the crystal's structure and ground state.", "The gap in r²SCAN+rVV10 is typically 20 to 30% too narrow, by our tests."], "caution": "The crystal's structure or ground state is in some doubt; see the notes after the results.", "structure": {"origin_choice": 2, "cell": {"a": 4.163, "b": 12.899, "c": 6.083}, "sites": [["Cd", "2a", 0.25, 0.25, 0.0881], ["Cd", "4e", 0.25, 0.6044, 0.4188], ["S", "2b", 0.25, 0.75, 0.1473], ["S", "4e", 0.25, 0.0945, 0.3406]], "relaxed_in": "r²SCAN+rVV10", "starting_structure": "a calculated one from the Alexandria database"}, "values": {"r²SCAN_gap_without_the_coupling_eV": 1.64, "r²SCAN_gap_with_the_coupling_eV": 1.64, "valence_top_at": "Γ", "conduction_bottom_at": "Γ", "valence_spin_splitting_meV": 0, "valence_spin_splitting_coefficient_α_eV_Å": 0, "conduction_spin_splitting_meV": 0, "conduction_spin_splitting_coefficient_α_eV_Å": 0}, "measured": ["Measured on CdS (hexagonal, P63mc): band gap 2.42 eV.", "Measured on CdS (P63mc): band gap 2.4 eV (295 K)."], "ground_state": {"method": "r²SCAN+rVV10", "program": "dft", "energy_above_hull_meV_per_atom": 101, "magnetic_order": "none"}, "notes_on_the_results": {"notes": ["Without the coupling, neither edge is a threefold level that lies clear of the other bands, so no split-off energy is given.", "The remaining notes are on the crystal's structure and ground state.", "The crystal lies 101 meV per atom above another structure of this formula, a measured one (COD 1011054) in space group P6_3mc."]}, "run_times": {"this_property": ["r²SCAN single point, 2 runs (12 atoms): 10 s (30 k-points) and 19 s (150 k-points) on 4 vCPUs (AMD EPYC).", "r²SCAN single point with band energies (12 atoms, 30 k-points, bands at 72 k-points): 8 s on 16 vCPUs (AMD EPYC).", "r²SCAN single point with band energies (12 atoms, 30 k-points, bands at 4 k-points): 9 s on 4 vCPUs (AMD EPYC).", "r²SCAN+SOC single point with band energies (12 atoms, 30 k-points, with a search for the band edges over many further k-points): 15 s on 16 vCPUs (AMD EPYC).", "Together these used 8.7 vCPU-minutes."]}}